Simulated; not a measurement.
{"formula": "BeTe", "space_group": "F-43m", "property": "an insulator's quasiparticle gap, with spin–orbit coupling", "method": {"name": "G₀W₀ with spin–orbit coupling, starting from the crystal as relaxed in r²SCAN", "program": "dft", "run_in": "G₀W₀ with spin–orbit coupling", "as_run": ["G₀W₀ from r²SCAN, by the DFT code, on the structure that r²SCAN relaxed in the DFT code, with the screening's full dependence on frequency and without phonons. Each band edge is then moved as spin–orbit coupling moves it in r²SCAN."], "by_quantity": ["band gap, least direct gap: G₀W₀ from r²SCAN, plus r²SCAN's shift by spin–orbit coupling"], "in_general": "One step of many-body perturbation theory corrects the band edges, usually r²SCAN's. With elements beyond Ni, each then moves as spin–orbit coupling moves it in r²SCAN. Excitons and phonons are left out. On 23 heavy-atom crystals it missed measured gaps by 0.2 eV on average and 0.9 at worst, mostly too wide. Beyond those, CsF's was 0.8 too narrow. Copper's filled d levels make gaps about 1 eV too narrow, probably partly because our basis is incomplete. The DFT code calculates the quasiparticle levels, and r²SCAN's with and without the coupling. Our own scripts extrapolate the first in plane waves and k-points, interpolate them onto the crystal's denser bands, and add the coupling's effect.", "caveats": ["No parameter was fitted to measurement, but r²SCAN is G₀W₀'s usual start here because it came nearest to measured gaps in tests, which may have included this crystal."]}, "notes": ["G₀W₀ from r²SCAN, by the DFT code, on the structure that r²SCAN relaxed in the DFT code, with the screening's full dependence on frequency and without phonons. Each band edge is then moved as spin–orbit coupling moves it in r²SCAN."], "values": {"band_gap_by_G₀W₀_plus_r²SCAN's_shift_by_spin–orbit_coupling_in_eV": 2.97, "least_direct_gap_by_G₀W₀_plus_r²SCAN's_shift_by_spin–orbit_coupling_in_eV": 4.75, "excess_of_the_least_direct_gap_over_the_band_gap_by_G₀W₀_plus_r²SCAN's_shift_by_spin–orbit_coupling_in_eV": 1.79}, "structure": {"cell": {"a": 5.658}, "sites": [["Be", "4a", 0, 0, 0], ["Te", "4c", 0.25, 0.25, 0.25]], "relaxed_in": "r²SCAN", "starting_structure": "a calculated one from the Materials Project"}, "notes_on_the_results": {"notes": ["Band gap in G₀W₀, with spin–orbit coupling: 2.97 eV, indirect, from Γ to X. The least direct gap is 4.75 eV, at Γ. Without the coupling the band gap is 3.26 eV. The steps and the error that follow are of that gap.", "In r²SCAN, G₀W₀'s two edge states lie 2.38 eV apart. With bare exact exchange in place of r²SCAN's exchange and correlation they would lie 7.7 eV apart, so screening takes back 4.4 eV. The quasiparticles' weights Z are 0.80 at the top and 0.81 at the bottom.", "Convergence: 128 k-points, with the screening and the empty bands cut off at 100 eV, give an unconverged 2.97 eV. Extrapolating the mesh, from 64 and 128 points, changes that by +0.06 eV. Extrapolating the basis, by runs with harder PAW files and cutoffs of up to 600 eV on a coarser mesh, changes it by +0.23 eV. The numerical error is about ±0.07 eV, mostly from the k-mesh."], "on_the_method": {"caveats": ["The numerical error is about ±0.07 eV, mostly from the k-mesh."], "uncertainty_of_the_calculation": {"band gap": "0.07 eV"}}}, "run_times": {"this_calculation": ["G₀W₀@r²SCAN quasiparticle energies with their ground state, 6 runs (2 atoms): from 2 s (2×2×2 k-mesh, 112 bands, 100 eV screening cutoff) to 4.5 min (2×2×2 k-mesh, 1,521 bands, 600 eV screening cutoff) on 4 vCPUs (Intel Xeon), summing to 6.1 min.", "r²SCAN single point with band energies (2 atoms, 6×6×6 k-mesh, bands at 9 k-points): 1 s on 4 vCPUs (Intel Xeon).", "r²SCAN+SOC single point with band energies (2 atoms, 6×6×6 k-mesh, with a search for the band edges over many further k-points): 15 s on 4 vCPUs (Intel Xeon).", "Together these used 25 vCPU-minutes."]}}